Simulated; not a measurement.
{"formula": "PbTaSe2", "space_group": "P-6m2", "property": "orbital make-up of the electronic states", "method": {"name": "r²SCAN, with Löwdin's projections of the states", "program": "our DFT code", "known_error": "In our tests on 61 crystals, our DFT code and VASP agreed within 0.05 eV on a centre and 1 point on a share nine times in ten, but another choice of orbitals often changes a share by 10 to 60% of itself, and typically moves a centre by 0.1 eV, or by 0.3 for an early metal's d and 0.7 for a metal's p."}, "notes": ["Our DFT code projects the states on free atoms' orbitals, made orthogonal by Löwdin's method, and our own script averages over energy, so counts and shares are approximate.", "A shell's centre is the mean energy of the middle 80% of its filled states, over all its element's atoms, and its marks are the means around their 10% and 90% points. Its count includes its share of the bonds, so a formally empty shell has one too.", "Energies are from the Fermi level, and states are counted down to −17 eV. A shell may have gaps between its marks, so its centre is a mean and needn't be a level. Weight in a distant band can pull a mark far out, and the centre too.", "Densities of states are of both spins, and are converged to about 5%, except beside narrow peaks and in dips. Those at the Fermi level are averaged over about 0.1 eV, so beside a steep edge they take in its tail.", "The rest of the states lies in shells that aren't named, such as most elements' outer s, or in no orbital, as between the atoms. Most metals' empty p shells aren't projected on, so their neighbours' counts and shares take in part of that weight.", "These states are calculated without spin–orbit coupling, which would split Pb 6p, Se 4p and Ta 5d."], "values": {"filled_shells": {"Pb 6s": {"electrons_per_atom": 1.8, "centre_eV": -8.31, "lower_mark_eV": -10.2, "upper_mark_eV": -4.0}, "Pb 6p": {"electrons_per_atom": 2.0, "centre_eV": null, "lower_mark_eV": null, "upper_mark_eV": -0.5}, "Ta 5d": {"electrons_per_atom": 4.0, "centre_eV": -2.82, "lower_mark_eV": null, "upper_mark_eV": -0.3}, "Se 4p": {"electrons_per_atom": 4.4, "centre_eV": -3.64, "lower_mark_eV": -5.8, "upper_mark_eV": -1.9}}, "states_at_the_fermi_level_per_eV_per_atom": 0.44, "mean_states_per_eV_per_atom_in_ranges_from_the_fermi_level": {"−1.5 to 0 eV": 0.37, "−0.3 to 0 eV": 0.57, "0 to 0.3 eV": 0.23, "0 to 1.5 eV": 0.23}, "shares_at_the_fermi_level_percent": {"Ta 5d": 61, "Pb 6p": 18, "Se 4p": 14, "Pb 6s": 3, "the rest": 4}, "states_at_the_fermi_level_per_eV_per_atom_of_its_element": {"Pb 6s": 0.056, "Pb 6p": 0.32, "Ta 5d": 1.07, "Se 4p": 0.12}}, "structure": {"cell": {"a": 3.468, "c": 9.415}, "sites": [["Pb", "1a", 0, 0, 0], ["Ta", "1d", "1/3", "2/3", 0.5], ["Se", "2g", 0, 0, 0.325]], "relaxed_in": "r²SCAN", "starting_structure": "a measured one from the Crystallography Open Database"}, "ground_state": {"method": "r²SCAN", "program": "our DFT code", "energy_above_hull_meV_per_atom": 0, "magnetic_order": "none"}, "notes_on_the_results": {"notes": ["Part of Pb 6p lies far down, among the s bands, which pull its lower mark down to −9.3 eV, and can pull its centre too, which comes out at −2.93 eV, so neither is given as a value.", "Part of Ta 5d lies far down, among the s bands, which pull its lower mark down to −8.6 eV, so that isn't given as a value.", "Within 1.5 eV of the Fermi level the density of states, per eV and atom and averaged over about 0.1 eV, is highest (0.69) at −0.55 eV. It stays above half of that from −0.78 to +0.08 eV. Within 1.5 eV of the Fermi level it is lowest (0.12) at +0.70 eV."]}, "run_times": {"this_property": ["Our DFT code, r²SCAN single point with density of states (4 atoms, 576 k-points, 3,388-point k-mesh for the density of states): 17 s on 4 vCPUs (AMD EPYC)."]}}